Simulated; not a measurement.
{"formula": "CsSrNpCl6", "space_group": "P-31c", "property": "magnetic ground state among collinear orders", "method": {"name": "r²SCAN+U (U = 1 eV on Np)", "program": "dft", "known_error": "Our tests don't give its error for the magnetic order of a compound of Np or Pu, and it can choose the wrong order, or give one to a crystal that really has none."}, "notes": ["The moments are spins alone, and a site's is that within a sphere whose radius is about 0.4 of its atom's shortest bond.", "The values with spin–orbit coupling rest on a further run, with no atom moved and the spins started along c. All the others leave it out. A small change in an actinide's spin doesn't show that the coupling matters little.", "The moments on neptunium are the spins alone, without the orbital moment, which opposes the spin and is usually as large or larger. The real moments on neptunium, and their order, may be quite different, or they may vanish.", "This is the lowest state found from six collinear starts.", "With spin–orbit coupling a gap in r²SCAN+U is usually too narrow, so it needn't be nearer the real one than the gap without."], "caution": "Some of these results are doubtful; see the notes after them.", "structure": {"cell": {"a": 7.544, "c": 14.532}, "sites": [["Cs", "2b", 0, 0, 0], ["Sr", "2c", "1/3", "2/3", 0.25], ["Np", "2d", "2/3", "1/3", 0.25], ["Cl", "12i", 0.0126, 0.3802, 0.6442]], "relaxed_in": "r²SCAN+U (U = 1 eV on Np)", "starting_structure": "a calculated one from the Alexandria database"}, "values": {"magnetic_order": "ferromagnetic", "kind_of_order_is_decided_in_this_method": false, "net_moment_μB_per_formula_unit": 4.0, "magnetisation_T": 0.13, "site_moments_μB": {"Np": 3.7}, "with_spin_orbit": {"sizes_of_spin_moments_μB": {"Np": 3.58}, "net_spin_moment_μB_per_formula_unit": 3.88}, "without_it_on_the_same_k_points": {"sizes_of_spin_moments_μB": {"Np": 3.7}, "net_spin_moment_μB_per_formula_unit": 4.0}}, "ground_state": {"method": "r²SCAN+U", "program": "dft", "energy_above_hull_meV_per_atom": 54}, "notes_on_the_results": {"notes": ["The magnetic order is undecided, since the lowest states are too close to rank with confidence. One of them has opposed spins and no net moment, and the values are for another. The spins lie 7.5 Å or more apart and hardly couple, so they would be paramagnetic at all but the lowest temperatures.", "The electrons with a U may settle in several states, and this is the lowest that a search found in this cell."]}}